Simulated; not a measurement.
{"formula": "Nb3Ru5", "space_group": "Cmmm", "property": "plasma frequency and Fermi velocity", "method": {"name": "r²SCAN", "program": "The DFT code and BoltzTraP2 26.3.1", "known_error": "In our tests on 28 metals, its plasma frequencies missed the measured ones by 13% in the median and were mostly too high, most of all in the magnets Fe and FeSn, at 1.7 and 2.6 times the measured."}, "notes": ["BoltzTraP2 interpolated the bands from 735 irreducible k-points. The sums over the Fermi surface are at 300 K, without spin–orbit coupling. The plasma frequency is Drude's, unscreened. All electrons are taken to have one mean free path λ, which isn't calculated. Correlations that make electrons heavier are left out."], "caution": "The crystal's structure or ground state is in some doubt; see the notes after the results.", "structure": {"cell": {"a": 7.008, "b": 8.308, "c": 4.178}, "sites": [["Nb", "2a", 0, 0, 0], ["Nb", "4j", 0, 0.2895, 0.5], ["Ru", "2b", 0.5, 0, 0], ["Ru", "4e", 0.25, 0.25, 0], ["Ru", "4h", 0.2172, 0, 0.5]], "relaxed_in": "r²SCAN", "starting_structure": "a calculated one from the Open Quantum Materials Database"}, "values": {"plasma_frequency_eV": 4.49, "rms_fermi_velocity_1e5_m_per_s": 4.44, "resistivity_times_mean_free_path_1e-16_ohm_m2": 11.6, "lowest_plasma_frequency_eV": 4.11, "highest_plasma_frequency_eV": 4.7, "resistivity_times_mean_free_path_along_best_axis_1e-16_ohm_m2": 10.4, "resistivity_times_mean_free_path_along_worst_axis_1e-16_ohm_m2": 13.8}, "ground_state": {"method": "r²SCAN", "program": "dft", "energy_above_hull_meV_per_atom": 32, "magnetic_order": "none"}, "notes_on_the_results": {"notes": ["The plasma frequency is 4.70 eV along b, 4.63 along c and 4.11 along a, with a root mean square of 4.49.", "The resistivity times λ is 10.4 × 10⁻¹⁶ Ω m² along c, 11.2 along b and 13.8 along a, with a harmonic mean of 11.6.", "The remaining notes are on the crystal's structure and ground state.", "The crystal lies 32 meV per atom above another structure of this formula, one from our own calculations in space group Pbam."]}, "run_times": {"this_property": ["r²SCAN single point with band energies (8 atoms, 360 k-points, bands at 112 k-points): 15 s on 4 vCPUs (AMD EPYC).", "r²SCAN single point with band energies, 4 runs (8 atoms, 360 k-points): from 8 s (bands at 320 k-points) to 10 s (bands at 735 k-points) on 16 vCPUs (AMD EPYC), summing to 36 s.", "BoltzTraP2, band interpolation and Boltzmann transport, 3 runs (8 atoms, 7 bands): from 4 s (112 irreducible k-points) to 7 s (735 irreducible k-points) on 4 vCPUs (Intel Xeon), summing to 16 s.", "Together these used 12 vCPU-minutes."]}}